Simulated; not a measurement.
{"formula": "Ti5RhSb2", "space_group": "I4/mcm", "property": "surface energy and work function", "of": {"face": "(1 0 1)", "termination": "half a plane of TiRh, with Ti at 0.19 Å beneath it as cut"}, "method": {"name": "r²SCAN on a slab", "program": "dft", "known_error": "In our r²SCAN tests on four faces of Fe and Ni, work functions were 0.25 to 1.0 eV too low, and Fe's mean surface energy matched measurement; other magnets' are untested."}, "notes": ["The slab was started in the crystal's magnetic order, and no other was tried at the face.", "The surface stress is rough: in our test on one face of a metal, it went from 0.8 to 1.9 N/m with the mesh and the thickness.", "The moments are sizes, for each element's outermost atoms, however deep those lie. Each is within a sphere whose radius is about 0.4 of its atom's shortest bond, so a change in that bond at the face changes the value by that alone.", "The cut leaves half of one plane on each side, and a face that ends in a whole plane can have very different values.", "The cut breaks 27.8 Ti–Ti (2.62 to 3.38 Å), 22.9 Ti–Sb (2.74 to 3.08 Å), 6.5 Ti–Rh (2.67 Å) and 1.6 Rh–Rh (2.62 Å) bonds per nm², for the two new faces together.", "The slab is bare and stoichiometric. A learned potential (PET-OMat) chose its cut and starting positions, from which r²SCAN relaxed it. A reconstruction may have been missed, and no other thickness was tried.", "The values leave out spin–orbit coupling."], "caution": "Some of these results are doubtful; see the notes after them.", "values": {"surface_energy_J_per_m2": 1.58, "work_function_eV": 3.6, "tensile_surface_stress_averaged_over_directions_N_per_m": 0.3, "outer_atoms_move_out_from_slab_middle_A": {"Ti": -0.29, "Rh": 0.0}, "moment_within_spheres_of_topmost_atoms_μB": {"Ti": 1.39}, "their_moment_within_spheres_in_the_crystal_μB": {"Ti": 0.47}}, "structure": {"cell": {"a": 10.449, "c": 5.241}, "sites": [["Ti", "4b", 0, 0.5, 0.25], ["Ti", "16k", 0.0731, 0.2104, 0], ["Rh", "4a", 0, 0, 0.25], ["Sb", "8h", 0.1632, 0.6632, 0]], "relaxed_in": "r²SCAN", "starting_structure": "a calculated one from the Materials Project", "slab": {"atoms": 96, "thickness_A": 14.1, "surface_cell": {"a": 10.45, "b": 11.69, "gamma": 90.0}}}, "ground_state": {"method": "r²SCAN", "program": "dft", "energy_above_hull_meV_per_atom": 49, "magnetic_order": "antiferromagnetic"}, "notes_on_the_results": {"notes": ["Relaxing moves Ti atoms by up to 1.2 Å, so the values are of a face that has rearranged, and may no longer end as it was cut.", "Another cut of this face gives 1.55 J/m².", "The remaining notes are on the crystal's structure and ground state.", "DFT often gives a metal weak moments that the real one lacks, so this one's may not be real."]}, "run_times": {"this_property": ["The learned potential PET-OMat, first guess at the structure, which DFT may not use (32 atoms): 9 s on 4 vCPUs (AMD EPYC).", "The learned potential PET-OMat, screening and relaxations of candidate slabs, 3 runs (at most 96 atoms): from 95 s (1 face) to 2.8 min (7 faces) on 16 vCPUs (AMD EPYC), summing to 6.1 min.", "r²SCAN relaxation in a fixed cell, 4 runs (spin-polarised, cell with vacuum): from 2.4 min (32 atoms, 28 k-points, 6 steps) to 19 min (96 atoms, 16 k-points, 8 steps) on 16 vCPUs (AMD EPYC), summing to 33 min.", "r²SCAN relaxation in a fixed cell (96 atoms, 16 k-points, spin-polarised, cell with vacuum, 8 steps): 15 min on 32 vCPUs (AMD EPYC).", "r²SCAN single point, 8 runs (spin-polarised): from 2.2 min (32 atoms, 66 k-points, cell with vacuum) to 17 min (96 atoms, 30 k-points, cell with vacuum) on 16 vCPUs (AMD EPYC), summing to 58 min.", "Together these used 34 vCPU-hours.", "These runs were for 5 cuts of its faces together."]}}